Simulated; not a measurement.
{"formula": "BaNiAl4", "space_group": "Cmcm", "property": "relaxed structure and formation energy", "method": {"name": "r²SCAN", "program": "dft", "known_error": "On alloys and other crystals with few anions or none in our tests, it missed measured formation enthalpies by 0.05 eV per atom and volumes by 1.5% on average. Its competing phases and elements may have used any of our builds. Put on one zero, their energies agreed within 0.13 meV per atom in nine of ten, but about one magnetic run in fifty ended in another state."}, "notes": ["The hull is built from a list of measured and predicted phases of these elements, in the same method. Most of those were relaxed by a learned potential and then loosely by DFT, which in a few left the potential's cell as it was.", "In our tests the cohesive energies of 22 transition metals missed by 0.4 eV per atom on average, and a compound carries its elements' errors in proportion.", "The states at the Fermi level are averaged over about 0.1 eV.", "A label such as Al1 counts that element's sites, in the structure's order.", "The formation energy is relative to bcc Ba, ferromagnetic fcc Ni and fcc Al."], "values": {"formation_energy_eV_per_atom": -0.259, "energy_above_hull_meV_per_atom": 177, "cohesive_energy_eV_per_atom": 3.77, "band_gap_eV": 0.0, "states_at_fermi_level_per_eV_per_atom": 0.35, "unenhanced_sommerfeld_coefficient_mJ_per_K2_per_mol_of_atoms": 0.84, "density_g_per_cm3": 4.17, "volume_Å3_per_atom": 20.17, "magnetic_order": "none", "dimensions_of_bonding": 3, "is_polar": false, "nearest_neighbours_Å": {"Ni–Al": 2.34, "Al–Al": 2.61, "Ba–Al": 3.3}, "neighbours": {"Ba": "13 Al at 3.30 to 3.47 Å and 2 Ni at 3.42 Å", "Ni": "7 Al (1 at 2.34, 2 at 2.49 and 4 at 2.51 Å) and 2 Ba at 3.42 Å", "Al1": "4 Al at 3.06 Å and 4 Ba at 3.33 Å", "Al2": "1 Ni at 2.34 Å, 8 Al (4 at 3.06 and 4 at 3.13 Å) and 3 Ba (1 at 3.36 and 2 at 3.47 Å) [distorted cuboctahedron]", "Al3": "3 Ni (1 at 2.49 and 2 at 2.51 Å), 6 Al at 2.61 to 3.37 Å and 3 Ba (2 at 3.30 and 1 at 3.38 Å)"}, "lowest_mixture_of_other_formulas": [{"formula": "Ni2Al3", "space_group": "P-3m1", "share_of_atoms": 0.417, "formation_energy_eV_per_atom": -0.64, "structure_is_from": "the Materials Project"}, {"formula": "Ba21Al40", "space_group": "P31m", "share_of_atoms": 0.347, "formation_energy_eV_per_atom": -0.298, "structure_is_from": "the Materials Project"}, {"formula": "BaAl4", "space_group": "I4/mmm", "share_of_atoms": 0.237, "formation_energy_eV_per_atom": -0.28, "structure_is_from": "the Materials Project"}], "energy_above_that_mixture_meV_per_atom": 177}, "structure": {"cell": {"a": 4.197, "b": 16.809, "c": 6.861}, "sites": [["Ba", "4c", 0, 0.3847, 0.25], ["Ni", "4c", 0, 0.7238, 0.25], ["Al", "4a", 0, 0, 0], ["Al", "4c", 0, 0.5847, 0.25], ["Al", "8f", 0, 0.1991, 0.0596]], "relaxed_in": "r²SCAN", "before_relaxation": {"source": "a guess, made by putting other elements into a known structure and scaling its cell", "space_group": "Cmcm", "cell": {"a": 4.254, "b": 15.995, "c": 7.05}, "sites": [["Ba", "4c", 0, 0.382, 0.25], ["Ni", "4c", 0, 0.724, 0.25], ["Al", "4a", 0, 0, 0], ["Al", "4c", 0, 0.573, 0.25], ["Al", "8f", 0, 0.1846, 0.047]]}}, "notes_on_the_results": {"notes": ["DFT reaches this structure both by itself and after a learned potential has taken the relaxation's first steps. No distortion of lower symmetry was looked for, except any that an order of spins or orbitals brings, so the crystal may be unstable against one.", "Another structure of this formula, one from Alexandria in space group Pmma, lies 154 meV per atom below the crystal. That structure has a formation energy of −0.412 eV per atom and 20.7 Å³ per atom, and is listed with 12 atoms in its primitive cell. On its own mesh of k-points, that structure's gap is zero in r²SCAN.", "No lower state came from starting with parallel spins."]}, "run_times": {"relaxation_and_ground_state": ["The learned potential PET-OMat, first guess at the structure, which DFT may not use (12 atoms): 9 s on 4 vCPUs (AMD EPYC).", "r²SCAN single point, 6 runs (12 atoms): from 18 s (160 k-points, light settings) to 38 s (360 k-points) on 4 vCPUs (Intel Xeon), summing to 2.9 min.", "r²SCAN relaxation, 2 runs (12 atoms): 10 s (162 k-points, 5 steps) and 12 s (360 k-points, 4 steps) on 16 vCPUs (Intel Xeon).", "r²SCAN relaxation (12 atoms, 60 k-points, 6 steps): 26 s on 4 vCPUs (Intel Xeon).", "r²SCAN single point with band energies (12 atoms, 200 k-points, bands at 186 k-points): 9 s on 16 vCPUs (AMD EPYC).", "Together these used 22 vCPU-minutes."]}}